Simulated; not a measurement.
{"formula": "Mn3FeIr4", "space_group": "Pmmm", "property": "optical response and colour of a metal", "method": {"name": "r²SCAN", "program": "dft", "known_error": "In our tests on 21 metals, its reflectance near 633 nm missed the measured one by 4 percentage points in the median, but by 19 to 28 in copper, TiN and AuAl₂, and in an earlier test by 38 in VN."}, "notes": ["The spectrum is that of independent particles, without local fields or spin–orbit coupling. The free electrons' damping isn't calculated, but taken as 0.1 eV. The transitions between bands are smeared by 0.1 eV, and their lifetimes, which would smooth peaks and dips, are left out.", "A reflectance is a flat surface's at normal incidence, and the colour is that of its mirror reflection in daylight. They and ε are means over polarisations. The film is free-standing and has that mean ε, and the sunlight is AM1.5G. The sphere is far smaller than the wavelength, and a value for a range is a mean over photon energy.", "These are the figures of the magnetic order that is given, and can change much with that order. The plasma energy and colour can be far off if the moments are false.", "The lowest plasmon is taken as the first energy at which ε₁ rises through zero with an ε₂ under 2, or under 5 if that zero is sharp.", "The remaining notes are on the crystal's structure and ground state.", "r²SCAN puts the magnetic metals Cr, Fe and Co too low in energy beside many of their compounds, so one that has been made can seem unstable, most of all where that element is among its competing phases.", "r²SCAN can give a metal moments that are too large, or that the real one lacks, and can choose the wrong order.", "r²SCAN's large moments on Mn made several metals' volumes over 5% too large in our tests."], "values": {"unscreened_plasma_energy_of_free_electrons_eV": 4.54, "least_unscreened_plasma_energy_over_polarisations_eV": 4.0, "polarisation_of_plasmon_and_onset": "along b", "lowest_plasmon_eV": null, "interband_onset_eV": null, "reflectance_percent": {"450 nm": 67, "550 nm": 65, "633 nm": 64, "650 nm": 64}, "permittivity_at_633_nm": {"ε1": 9.0, "ε2": 48}, "interband_ε2": {"0.5 eV": 42, "0.75 eV": 34, "1 eV": 32, "1.25 eV": 37, "1.5 eV": 41, "2 eV": 47, "3 eV": 28, "5 eV": 7.7}, "colour_CIELAB": {"L*": 85, "a*": 0, "b*": -1, "C*": 1}, "sunlight_absorbed_by_an_opaque_piece_percent": 36, "daylight_through_a_10_nm_film_percent": 8, "width_of_hyperbolic_range_eV": 0.0, "absorption_of_a_small_sphere_in_water_um2_per_um3": {"400 to 700 nm": 6.8, "700 to 1350 nm": 2.9}, "mean_interband_ε2_from_800_to_2500_nm": 36}, "structure": {"cell": {"a": 3.571, "b": 3.89, "c": 7.781}, "sites": [["Mn", "1a", 0, 0, 0], ["Mn", "2r", 0, 0.5, 0.2502], ["Fe", "1c", 0, 0, 0.5], ["Ir", "1f", 0.5, 0.5, 0], ["Ir", "1h", 0.5, 0.5, 0.5], ["Ir", "2s", 0.5, 0, 0.2525]], "relaxed_in": "r²SCAN", "starting_structure": "a calculated one from the Alexandria database"}, "ground_state": {"method": "r²SCAN", "program": "dft", "energy_above_hull_meV_per_atom": 30, "magnetic_order": "ferrimagnetic"}, "notes_on_the_results": {"notes": ["The free electrons' plasma energy is 4.54 eV (4.0 along a, 4.9 along b and 4.7 along c). The plasmon is given for light polarised along b, where the crystal conducts best. That polarisation's ε₁ first rises through zero at 0.98 eV, but with an ε₂ of 37 that is too damped to count as a plasmon. That polarisation has no plasmon up to 24 eV.", "Up to 8 eV, the mean ε₂ of the transitions between bands has a local peak of 48 at 2.0 eV. For light polarised along b, the ε₂ of the transitions between bands is already over 1 at 0.3 eV, the lowest energy that is looked at, so no onset is given.", "At 633 nm, depending on the polarisation, it reflects 68% along a, 61% along b and 63% along c, a contrast of 7 points.", "The absorption of a small sphere of it in water has no strong, clear peak between 0.5 and 5 eV, but rises to 63 μm² per μm³ by 5 eV. The sphere's plasmon needs ε₁ near −3.5 and a small ε₂.", "From 0.57 eV to 0.98 eV, ε₁ is negative for one polarisation and positive for another, and that is the widest of several such stretches. But to count as hyperbolic it has to be larger in size than ε₂ in both, and no such range is 0.05 eV wide. Within that stretch it comes nearest at 0.66 eV, where ε is 15 + 27i along a, −23 + 49i along b and −25 + 49i along c."]}, "run_times": {"this_property": ["r²SCAN single point with independent-particle optics (8 atoms, 800 k-points, 400-point k-mesh for the optics, 141 bands, k·p interpolation between the k-points, spin-polarised): 68 s on 16 vCPUs (Intel Xeon)."]}}